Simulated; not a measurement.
{"formula": "LaZn", "space_group": "Pmma", "property": "electric field gradients and quadrupole couplings", "method": {"name": "r²SCAN", "program": "dft", "known_error": "In our tests on 74 crystals, 83 quadrupole couplings of various elements lay typically 10% from the measured ones, and within 25% four times in five, though small ones can be far off."}, "notes": ["The gradients are for atoms at rest. Vzz is the tensor's principal value of largest size. A coupling is the size of eQVzz/h, for the isotope's tabulated quadrupole moment Q (Stone, IAEA, INDC(NDS)-0833, 2021)."], "caution": "Some of these results are doubtful; see the notes after them.", "structure": {"cell": {"a": 5.202, "b": 3.732, "c": 5.363}, "sites": [["La", "2e", 0.25, 0, 0.2194], ["Zn", "2f", 0.25, 0.5, 0.7003]], "relaxed_in": "r²SCAN", "starting_structure": "a calculated one from the Open Quantum Materials Database"}, "values": {"sites": {"La": {"Vzz_1e21_V_per_m2": 2.12, "asymmetry": 0.86, "Vzz_axis": "along a", "isotope": "139La", "quadrupole_coupling_size_MHz": 10.6, "highest_NQR_line_MHz": 2.09}, "Zn": {"Vzz_1e21_V_per_m2": 0.51, "asymmetry": 0.75, "isotope": "67Zn", "quadrupole_coupling_size_MHz": 1.5, "highest_NQR_line_MHz": 0.414}}}, "ground_state": {"method": "r²SCAN", "program": "dft", "energy_above_hull_meV_per_atom": 0, "magnetic_order": "none"}, "notes_on_the_results": {"notes": ["At Zn, a coarser mesh of k-points may change the gradient by up to a quarter, or by 0.04 × 10²¹ V/m² where it is small.", "Where the asymmetry is near 1, Vzz's sign and axis say little."]}, "run_times": {"this_property": ["r²SCAN single point with electric field gradients, 2 runs (4 atoms): 9 s (3,630 k-points) and 30 s (9,450 k-points) on 16 vCPUs (AMD EPYC)."]}}